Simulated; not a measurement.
{"material": "amorphous Si₅₀Ba₃₃Ti₁₇ oxide", "family": "silicate glasses and oxynitrides", "design": {"base": "Si", "second": "Ba", "second_percent": 33, "third": "Ti", "third_percent": 17, "fourth": null, "fourth_percent": 0, "nitrogen": 0}, "nominal_atomic_percent": {"Ba": 12.36, "O": 62.55, "Si": 18.73, "Ti": 6.37}, "method": "One cell of this glass, which learned potentials quenched from the melt and DFT then relaxed. One cell's values scatter about the glass's. Springs kept the hot anions from pairing. So fast a quench leaves more disorder than a real glass has, and the composition may really crystallise or unmix. VASP then calculated the cells in r²SCAN+rVV10 at one k-point, without spin. A cell counts as relaxed if no force is over 0.15 eV/Å. A learned potential proposes how the ions follow a strain or a field, and directions in which it slides are pinned. That can leave one cell's modulus a fifth too high. The moduli are Voigt's averages, an upper bound. Neighbours are counted within 1.32 times the cation's usual distance to its three nearest anions, and their means are over the cations. The mean bond length averages each kind of bond's median. The formation energy is from the elements' crystals and molecules, whose runs had their own cutoff and k-meshes, with no correction. The electrons' responses are plain r²SCAN's. The spectrum is of independent electrons on a finer mesh, with the empty bands raised by HSE06's shift. Tauc's line is fitted where α is 30,000 to 200,000 per cm, and no gap is given where it ends well below the cells' lowest transitions. The index is at 633 nm, from ε∞ in a finite field, with that spectrum's dispersion.", "check_against_measurements": {"summary": "Against measurements on dense films and bulk glasses of oxides and oxynitrides, this method's mean error, and its root-mean-square error in a change, were: density 1% low and 5% (45 cases); Young's modulus 18% low and 21% (29 cases); index 1% high and 3% (34 cases); dielectric constant κ 3% low and 37% (76 cases); Tauc gap 13% low and 23% (31 cases, and 1 with no value). Over amorphous materials of all sorts, they were 1% high and 2% for 50 bond lengths, and 1% high and 13% for 53 coordination numbers. No formation energy or thermal conductivity was compared.", "properties": {"density": {"bar": "met", "least_change_taken_as_resolved": "12%"}, "Young's modulus": {"bar": "missed, with an error in a change of 21% (23% among films), against a bar of 11% and 64% for predicting no change", "least_change_taken_as_resolved": "26%"}, "refractive index": {"bar": "missed, with an error in a change of 4.1% among films, against a bar of 3.5% and 19% for predicting no change", "least_change_taken_as_resolved": "7%"}, "dielectric constant κ": {"bar": "missed, with an error in a change of 37% (45% among films), against a bar of 15% and 90% for predicting no change", "least_change_taken_as_resolved": "57%"}, "Tauc gap": {"bar": "missed, with an error in a change of 23%, against a bar of 9% and 39% for predicting no change", "least_change_taken_as_resolved": "26%"}, "mean bond length": {"bar": "missed, with an error in a change of 2.7% among films, against a bar of 2% and 22% for predicting no change", "least_change_taken_as_resolved": "4%"}, "mean coordination number": {"bar": "missed, with an error in a change of 13% (15% among films), against a bar of 10% and 69% for predicting no change", "least_change_taken_as_resolved": "17%"}}}, "atoms_in_the_cell": {"Ba": 13, "O": 63, "Si": 19, "Ti": 6}, "density_g_per_cm3": 3.934, "youngs_modulus_gpa": 59.836, "mean_coordination": 5.553, "mean_bond_length_angstrom": 2.277, "formation_energy_ev_per_atom": -3.198, "bulk_modulus_gpa": 49.883, "shear_modulus_gpa": 23.012, "failures": [], "structure_from_the_learned_potential": {"cubic_cell_side_angstrom": 11.547, "positions_angstrom": {"Ba": [[2.667, 6.765, 3.186], [10.165, 10.07, 6.189], [10.029, 6.385, 3.885], [10.633, 3.364, 11.382], [2.457, 2.87, 2.362], [9.785, 9.489, 10.676], [4.036, 6.18, 7.797], [9.01, 6.095, 7.943], [6.243, 3.193, 1.726], [10.699, 2.309, 4.737], [5.029, 8.293, 11.066], [1.98, 11.249, 9.609], [4.286, 1.561, 6.185]], "O": [[9.318, 1.823, 8.527], [1.837, 6.029, 6.23], [0.088, 11.446, 3.44], [6.208, 10.08, 9.296], [7.49, 7.67, 10.736], [8.888, 4.111, 5.543], [8.102, 6.877, 5.682], [7.043, 5.069, 11.388], [1.965, 8.346, 0.908], [0.146, 1.786, 1.619], [2.476, 0.897, 4.177], [10.894, 11.236, 9.09], [4.495, 0.82, 10.386], [4.661, 5.48, 10.372], [0.668, 7.684, 4.608], [2.201, 8.396, 6.831], [6.108, 7.827, 7.511], [0.893, 9.044, 10.167], [6.873, 9.453, 5.785], [11.1, 0.917, 6.752], [9.443, 5.996, 11.333], [7.965, 0.108, 11.17], [4.535, 1.245, 1.769], [10.972, 5.197, 1.722], [0.345, 6.61, 11.17], [6.495, 5.507, 3.438], [8.95, 0.228, 4.503], [6.663, 5.012, 8.684], [0.403, 2.067, 9.047], [6.179, 0.134, 4.556], [7.412, 0.507, 2.289], [8.628, 2.336, 0.92], [7.412, 2.129, 6.666], [3.211, 10.652, 0.701], [4.997, 7.034, 1.764], [7.701, 6.827, 1.709], [3.365, 2.456, 8.76], [4.196, 4.286, 3.735], [1.696, 4.586, 9.51], [2.728, 7.037, 10.29], [1.047, 4.234, 4.411], [2.448, 5.289, 1.059], [4.981, 6.36, 5.353], [10.41, 7.85, 1.49], [2.122, 9.94, 2.989], [5.636, 3.134, 10.407], [1.459, 10.371, 5.45], [9.81, 11.456, 1.386], [6.365, 8.152, 3.733], [5.709, 10.706, 0.359], [6.102, 4.0, 5.585], [11.146, 7.454, 6.991], [0.651, 10.754, 0.945], [2.717, 3.671, 6.63], [6.713, 1.263, 8.978], [3.204, 10.911, 7.378], [7.469, 2.392, 4.082], [8.667, 8.759, 8.168], [4.056, 9.588, 5.276], [3.233, 3.169, 11.257], [0.332, 3.962, 7.026], [4.864, 10.25, 2.703], [8.053, 11.224, 7.453]], "Si": [[6.073, 4.685, 10.096], [4.626, 11.252, 1.425], [6.327, 6.942, 2.603], [10.793, 1.08, 8.311], [0.954, 7.445, 6.168], [7.911, 1.212, 7.919], [2.773, 9.834, 6.299], [1.452, 4.463, 5.928], [1.957, 9.895, 1.39], [7.581, 0.726, 3.921], [7.564, 3.256, 5.51], [1.613, 11.127, 4.025], [4.178, 2.387, 10.185], [10.733, 6.477, 0.785], [7.905, 6.465, 0.109], [5.357, 5.006, 4.533], [11.317, 0.264, 1.856], [1.443, 7.785, 10.93], [8.445, 0.757, 1.031]], "Ti": [[1.621, 3.301, 8.319], [2.878, 5.109, 10.973], [5.578, 9.929, 4.322], [6.258, 0.011, 10.294], [6.539, 7.568, 5.723], [7.164, 9.493, 7.759]]}}, "structure_relaxed_by_dft": {"cubic_cell_side_angstrom": 11.512, "positions_angstrom": {"Ba": [[2.658, 6.765, 3.178], [10.095, 9.99, 6.093], [10.01, 6.309, 3.873], [10.595, 3.313, 11.306], [2.438, 2.864, 2.357], [9.735, 9.449, 10.674], [3.983, 6.2, 7.771], [9.048, 6.045, 7.919], [6.208, 3.214, 1.704], [10.682, 2.273, 4.775], [5.009, 8.26, 10.986], [1.917, 11.257, 9.662], [4.325, 1.544, 6.239]], "O": [[9.258, 1.86, 8.525], [1.835, 6.007, 6.163], [0.071, 11.387, 3.44], [6.174, 10.043, 9.267], [7.468, 7.656, 10.697], [8.884, 4.122, 5.516], [8.118, 6.883, 5.677], [7.026, 5.054, 11.345], [1.971, 8.293, 0.882], [0.161, 1.736, 1.561], [2.462, 0.886, 4.168], [10.814, 11.287, 9.248], [4.437, 0.809, 10.359], [4.654, 5.453, 10.307], [0.636, 7.696, 4.59], [2.221, 8.345, 6.807], [6.092, 7.804, 7.499], [0.861, 9.0, 10.112], [6.875, 9.436, 5.79], [11.038, 0.84, 6.794], [9.429, 5.979, 11.271], [7.908, 0.138, 11.116], [4.522, 1.26, 1.735], [10.938, 5.122, 1.694], [0.374, 6.535, 11.118], [6.49, 5.508, 3.435], [8.924, 0.239, 4.467], [6.679, 4.964, 8.633], [0.387, 2.105, 9.016], [6.162, 0.158, 4.564], [7.354, 0.509, 2.273], [8.594, 2.344, 0.922], [7.424, 2.11, 6.611], [3.174, 10.628, 0.718], [5.007, 7.031, 1.741], [7.716, 6.809, 1.704], [3.361, 2.456, 8.71], [4.176, 4.288, 3.723], [1.71, 4.608, 9.411], [2.729, 7.019, 10.22], [1.029, 4.219, 4.349], [2.484, 5.299, 1.053], [4.962, 6.371, 5.328], [10.433, 7.795, 1.487], [2.103, 9.872, 3.002], [5.622, 3.111, 10.383], [1.447, 10.344, 5.47], [9.743, 11.407, 1.393], [6.372, 8.154, 3.723], [5.675, 10.657, 0.346], [6.09, 4.006, 5.578], [11.128, 7.411, 6.997], [0.606, 10.65, 0.955], [2.725, 3.657, 6.57], [6.62, 1.262, 8.895], [3.172, 10.865, 7.442], [7.451, 2.415, 4.047], [8.668, 8.708, 8.154], [4.055, 9.602, 5.3], [3.197, 3.173, 11.203], [0.333, 3.927, 6.954], [4.836, 10.239, 2.715], [8.065, 11.183, 7.46]], "Si": [[6.071, 4.658, 10.046], [4.601, 11.22, 1.419], [6.335, 6.942, 2.592], [10.726, 1.087, 8.343], [0.953, 7.424, 6.143], [7.873, 1.212, 7.894], [2.762, 9.814, 6.326], [1.459, 4.44, 5.863], [1.938, 9.83, 1.4], [7.55, 0.75, 3.898], [7.553, 3.267, 5.484], [1.6, 11.075, 4.029], [4.156, 2.381, 10.149], [10.724, 6.417, 0.771], [7.892, 6.445, 0.099], [5.338, 5.006, 4.523], [11.263, 0.228, 1.849], [1.435, 7.747, 10.87], [8.395, 0.764, 1.023]], "Ti": [[1.63, 3.293, 8.262], [2.866, 5.113, 10.918], [5.569, 9.92, 4.323], [6.21, 0.023, 10.251], [6.542, 7.552, 5.717], [7.162, 9.443, 7.762]]}}, "run_times": ["melt and quench on the learned potential PET-MAD-S 1.6 (with VASP's single points, to correct its pressure), 6 runs (99 to 101 atoms): 5,799 to 6,661 s each on 4 vCPUs (AMD EPYC, Intel Xeon).", "r²SCAN+rVV10 relaxation in VASP, 6 runs (99 to 101 atoms): 380 to 3,489 s each on 16 vCPUs (AMD EPYC, Intel Xeon).", "r²SCAN response to a field in VASP, 4 runs (99 to 101 atoms): 896 to 2,699 s each on 16 vCPUs (AMD EPYC, Intel Xeon).", "r²SCAN response to a field in VASP (again, by damped steps, as the Born charges had missed their sum rule) (99 atoms): 2,533 s on 16 vCPUs (AMD EPYC).", "r²SCAN+rVV10 force constants in VASP, 4 runs (99 to 101 atoms): 518 to 901 s each on 16 vCPUs (AMD EPYC, Intel Xeon).", "r²SCAN+rVV10 elastic constants in VASP, 6 runs (99 to 101 atoms): 1,002 to 1,809 s each on 16 vCPUs (AMD EPYC).", "HSE06 levels in VASP, 4 runs (99 to 101 atoms): 192 to 333 s each on 16 vCPUs (AMD EPYC, Intel Xeon).", "r²SCAN optical spectrum in VASP, 4 runs (99 to 101 atoms): 847 to 978 s each on 16 vCPUs (AMD EPYC, Intel Xeon)."]}